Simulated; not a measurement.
{"material": "amorphous HfMgO₃ on monolayer MoTe₂", "family": "amorphous insulators on monolayer channels", "design": {"channel": "MoTe2", "host": "Hf", "guest": "Mg", "share": 0.5, "nitrogen": 0}, "what": "one periodic stack of amorphous HfMgO₃ and monolayer MoTe₂, with two interfaces", "formula": "Hf30Mg30Mo12H8O94Te24", "method": "A stack is periodic, with one perfect trigonal prismatic sheet of 12 formula units between the two faces of a film of the insulator. The film was melted and quenched alone by the learned potential PET-MAD, with every mass set to 25 u, and four hydrogens on each face, which extra anions balance (two H₂O in an oxide). Restraints kept it within 21 Å, the anions apart, and each hydrogen on an anion near its face. That potential, with D3's dispersion, laid the sheet on the film and set the stack's height. Then r²SCAN+rVV10 relaxed its atoms for up to about eight steps at Γ, and r²SCAN at one other k-point lined up the sheet and the film's middle by the potentials at their atoms. The insulator's edges are medians over 6 cells of the glass alone, which PET-MAD quenched and r²SCAN relaxed. They are from PBE0 with 1/ε∞ of exact exchange, in one snapshot of PET-MAD's zero-point and 300 K vibrations. The sheet is cut from the 2H crystal, as r²SCAN+rVV10 relaxes that. Its edges are the free sheet's in HSE06, each moved as spin–orbit coupling moves r²SCAN's. The code is our DFT code, but for the crystal, the spin–orbit shifts and the glass's ε∞, which are VASP's.", "check_against_measurements": {"summary": "This method failed its check, against 20 barriers for holes by photoemission on MoS₂ and WS₂ of one or more layers. A change of insulator was 1.31 eV off (root mean square), where 0.5 was allowed and predicting no change gives 1.28. The values were 1.0 eV off, and the worst, one each of TiO₂ and ZnO, 2.5 eV. Three changes of channel on silica were 0.95 eV off, against 0.57. Six conduction edges by internal photoemission were from 0.4 eV too low to 1.4 eV too high. These figures are from before hydrogen was tethered to the anions in the melt. The channel's gap, which the barrier for electrons subtracts, is unchecked, as are the density, the permittivity and the bonds.", "properties": {}}, "caveats": ["The barriers rest on the dipoles of the film's faces, which the potential and the assumed amount of hydrogen set, and the standard errors leave that out. The potential feels no long-range field, and nothing keeps a film unpolarised. So a stack's barriers are for the film's middle, between faces whose own can differ by 2 eV. An insulator that is grown on a sheet may meet it quite differently, and its screening of the sheet's gap isn't included.", "A stack has a gap if r²SCAN gives it over 0.3 eV at its one k-point. The others are averaged in, and the mean is unsound if they are the majority.", "By our own rule, a cell is partly crystallised if its cations' strongest Bragg peak is over half a perfect crystal's. Glassy ones have 0.15 to 0.4 of it, and some lie between.", "The hybrid's gaps of these glasses can miss those of real films by about 2 eV either way. Silica's is 9.9 eV against a measured 8.9 (Afanas'ev and Stesmans, 2000).", "The quick quench leaves defects in some films, such as molecules of water, or silicon with under four anions."], "this_stack": {"electron_barrier_ev": 2.502, "hole_barrier_ev": 2.29, "r2scan_gap_at_one_k_point_ev": 1.517}, "mean_of_all_stacks": {"electron_barrier_ev": 2.432, "hole_barrier_ev": 2.361, "percent_with_a_gap": 100.0}, "partly_crystallised": false, "strongest_bragg_peak_of_the_cations": 0.186, "closest_pair_across_without_hydrogen": {"atoms": "Te–O", "angstrom": 3.04}, "hydrogens_on_no_anion": 0, "oxygens_with_two_or_more_hydrogens": 1, "quench_ps": 14.7, "structure_from_learned_potential": {"lattice_angstrom": [[12.271, 0.0, 0.0], [-6.135, 10.627, 0.0], [0.0, 0.0, 25.32]], "sites_fractional": [["Mo", 0.1722, 0.6754, 0.0682], ["Te", 0.8372, 0.3417, 0.9981], ["Te", 0.8382, 0.3409, 0.1397], ["Mo", 0.3387, 0.0086, 0.0689], ["Te", 0.0044, 0.6759, 0.9982], ["Te", 0.006, 0.6742, 0.1403], ["Mo", 0.1721, 0.1748, 0.0699], ["Te", 0.8399, 0.8453, 0.0023], ["Te", 0.8388, 0.8414, 0.1416], ["Mo", 0.3411, 0.5081, 0.0684], ["Te", 0.0043, 0.1726, 0.9987], ["Te", 0.0066, 0.1769, 0.1412], ["Mo", 0.5057, 0.8416, 0.0687], ["Te", 0.1721, 0.5076, 0.9979], ["Te", 0.1722, 0.505, 0.1375], ["Mo", 0.5058, 0.3417, 0.0699], ["Te", 0.1712, 0.0074, 0.9985], ["Te", 0.1734, 0.0088, 0.1409], ["Mo", 0.6715, 0.6743, 0.0703], ["Te", 0.339, 0.3396, 0.9983], ["Te", 0.3396, 0.3424, 0.1405], ["Mo", 0.8389, 0.0106, 0.0716], ["Te", 0.5075, 0.6748, 0.9976], ["Te", 0.5045, 0.6753, 0.1401], ["Mo", 0.6709, 0.1749, 0.0695], ["Te", 0.3388, 0.8418, 0.9974], ["Te", 0.3398, 0.8427, 0.1389], ["Mo", 0.8384, 0.5086, 0.0695], ["Te", 0.5052, 0.175, 0.9983], ["Te", 0.5043, 0.1741, 0.1404], ["Mo", 0.0067, 0.842, 0.0706], ["Te", 0.6719, 0.5083, 0.9989], ["Te", 0.6721, 0.5084, 0.1409], ["Mo", 0.0035, 0.3396, 0.0684], ["Te", 0.6738, 0.0097, 0.999], ["Te", 0.6695, 0.0078, 0.1409], ["Mg", 0.7759, 0.4062, 0.6243], ["Mg", 0.6389, 0.6794, 0.8651], ["O", 0.5333, 0.9395, 0.372], ["O", 0.219, 0.8092, 0.4262], ["O", 0.0075, 0.6785, 0.4855], ["O", 0.4292, 0.0796, 0.6723], ["O", 0.7679, 0.3765, 0.8079], ["O", 0.9236, 0.5352, 0.5808], ["O", 0.9577, 0.068, 0.4788], ["O", 0.4615, 0.132, 0.3629], ["O", 0.6386, 0.3459, 0.2617], ["Hf", 0.79, 0.2334, 0.7774], ["Hf", 0.7662, 0.7614, 0.6208], ["O", 0.9585, 0.3989, 0.7498], ["Hf", 0.8462, 0.6084, 0.5318], ["Hf", 0.2674, 0.1463, 0.5403], ["O", 0.2251, 0.8997, 0.3217], ["Mg", 0.5322, 0.1533, 0.6049], ["O", 0.1835, 0.3348, 0.7096], ["O", 0.1838, 0.6628, 0.2445], ["Mg", 0.6448, 0.7103, 0.508], ["O", 0.0196, 0.8948, 0.4238], ["O", 0.7908, 0.4448, 0.4753], ["O", 0.1402, 0.6564, 0.3503], ["O", 0.5185, 0.2409, 0.8569], ["Mg", 0.2354, 0.2682, 0.3415], ["Hf", 0.7565, 0.496, 0.4032], ["O", 0.3755, 0.7028, 0.5783], ["O", 0.1442, 0.412, 0.6221], ["Hf", 0.8103, 0.1881, 0.5914], ["Mg", 0.5373, 0.4172, 0.6073], ["Hf", 0.5244, 0.2638, 0.7181], ["Hf", 0.9005, 0.5303, 0.7665], ["O", 0.2676, 0.6038, 0.4208], ["O", 0.0093, 0.4167, 0.4182], ["O", 0.2046, 0.4586, 0.3147], ["O", 0.3563, 0.4336, 0.3768], ["Mg", 0.0697, 0.9366, 0.6164], ["O", 0.8243, 0.9765, 0.3709], ["Mg", 0.5492, 0.8155, 0.4175], ["Hf", 0.1804, 0.7913, 0.7961], ["Mg", 0.779, 0.0268, 0.4765], ["Mg", 0.8641, 0.3288, 0.4678], ["Mg", 0.9024, 0.688, 0.8519], ["O", 0.2749, 0.7326, 0.7577], ["O", 0.6075, 0.745, 0.5805], ["O", 0.9512, 0.3066, 0.5318], ["O", 0.8126, 0.7601, 0.5335], ["O", 0.3742, 0.734, 0.3056], ["O", 0.4715, 0.9721, 0.5762], ["O", 0.7007, 0.849, 0.4571], ["Hf", 0.2625, 0.062, 0.697], ["O", 0.3522, 0.2526, 0.2896], ["O", 0.9266, 0.7359, 0.6062], ["Hf", 0.0186, 0.3267, 0.6904], ["Mg", 0.1661, 0.4189, 0.3932], ["O", 0.5276, 0.3654, 0.4442], ["O", 0.8563, 0.5191, 0.6866], ["O", 0.8759, 0.1663, 0.7243], ["O", 0.8671, 0.9574, 0.7605], ["Mg", 0.546, 0.0144, 0.7034], ["O", 0.1444, 0.6399, 0.6278], ["O", 0.2208, 0.1121, 0.6204], ["Hf", 0.5139, 0.5174, 0.4213], ["O", 0.7359, 0.0199, 0.5507], ["Hf", 0.5906, 0.902, 0.603], ["O", 0.0165, 0.7164, 0.7327], ["Mg", 0.3802, 0.0806, 0.8311], ["O", 0.7193, 0.3292, 0.3738], ["O", 0.7905, 0.7028, 0.9005], ["O", 0.8405, 0.7534, 0.3442], ["Mg", 0.7564, 0.307, 0.2983], ["Hf", 0.0593, 0.4798, 0.5781], ["Hf", 0.2285, 0.2932, 0.634], ["O", 0.5738, 0.9111, 0.7562], ["O", 0.8258, 0.7619, 0.7005], ["O", 0.6306, 0.5919, 0.6513], ["O", 0.0819, 0.232, 0.3837], ["Hf", 0.0877, 0.6015, 0.4292], ["O", 0.6488, 0.731, 0.7907], ["O", 0.7792, 0.1594, 0.4354], ["Hf", 0.5239, 0.3951, 0.2863], ["O", 0.5033, 0.5519, 0.2739], ["Mg", 0.9311, 0.9455, 0.5334], ["O", 0.2462, 0.8269, 0.5372], ["O", 0.1776, 0.8691, 0.6462], ["O", 0.601, 0.3227, 0.6472], ["Mg", 0.6278, 0.4169, 0.8244], ["O", 0.4529, 0.8319, 0.4754], ["Mg", 0.3721, 0.4166, 0.7287], ["Hf", 0.6223, 0.1364, 0.3907], ["O", 0.179, 0.2459, 0.5574], ["O", 0.259, 0.2138, 0.4684], ["Mg", 0.1011, 0.0984, 0.4247], ["O", 0.0568, 0.0126, 0.6954], ["O", 0.9649, 0.1762, 0.6347], ["O", 0.7041, 0.2579, 0.5648], ["O", 0.6666, 0.8297, 0.278], ["O", 0.5443, 0.6764, 0.3728], ["O", 0.018, 0.6317, 0.8263], ["O", 0.6693, 0.0779, 0.6414], ["O", 0.9089, 0.3546, 0.6349], ["O", 0.5498, 0.4982, 0.8651], ["Hf", 0.981, 0.8685, 0.7528], ["O", 0.7755, 0.5926, 0.79], ["O", 0.6748, 0.4872, 0.5556], ["Mg", 0.3147, 0.084, 0.3175], ["Mg", 0.6699, 0.6866, 0.3136], ["O", 0.3528, 0.2661, 0.6889], ["O", 0.2931, 0.9093, 0.8476], ["O", 0.4522, 0.2343, 0.5558], ["Hf", 0.3445, 0.6597, 0.4998], ["Hf", 0.6565, 0.6228, 0.7342], ["Hf", 0.8356, 0.8397, 0.4086], ["Hf", 0.3922, 0.18, 0.4291], ["Mg", 0.6865, 0.9666, 0.3225], ["Hf", 0.3882, 0.5827, 0.3214], ["O", 0.9248, 0.422, 0.2727], ["O", 0.9147, 0.9455, 0.6097], ["Hf", 0.303, 0.8177, 0.6116], ["Mg", 0.6169, 0.3211, 0.512], ["O", 0.7613, 0.1011, 0.8267], ["O", 0.1499, 0.5602, 0.5099], ["O", 0.3885, 0.4363, 0.6127], ["O", 0.6578, 0.8487, 0.8753], ["O", 0.1757, 0.9349, 0.754], ["Mg", 0.4673, 0.6126, 0.6315], ["Mg", 0.0302, 0.7812, 0.3581], ["Mg", 0.0549, 0.2341, 0.5112], ["Hf", 0.7102, 0.9264, 0.7994], ["Mg", 0.4293, 0.7455, 0.7331], ["O", 0.9342, 0.6065, 0.3886], ["O", 0.2435, 0.1265, 0.3768], ["O", 0.3094, 0.036, 0.482], ["Mg", 0.8968, 0.1653, 0.3764], ["O", 0.7133, 0.8862, 0.6588], ["O", 0.3775, 0.1468, 0.7631], ["Hf", 0.143, 0.8607, 0.4866], ["O", 0.4498, 0.8426, 0.6624], ["Mg", 0.0933, 0.525, 0.2976], ["Hf", 0.8906, 0.0209, 0.6822], ["Hf", 0.0072, 0.6715, 0.6548], ["O", 0.6317, 0.1843, 0.739], ["O", 0.5455, 0.1481, 0.461], ["O", 0.7476, 0.1482, 0.3273], ["Hf", 0.3069, 0.8176, 0.356], ["O", 0.5485, 0.4282, 0.7521], ["Mg", 0.4316, 0.9741, 0.5011], ["O", 0.1002, 0.9634, 0.5371], ["O", 0.4629, 0.602, 0.714], ["O", 0.7106, 0.6287, 0.4416], ["O", 0.6155, 0.4952, 0.3517], ["O", 0.4676, 0.5956, 0.4821], ["O", 0.9929, 0.8533, 0.8268], ["H", 0.9151, 0.4478, 0.238], ["H", 0.6169, 0.8074, 0.2463], ["H", 0.2702, 0.7026, 0.2606], ["H", 0.1928, 0.6507, 0.2075], ["H", 0.8419, 0.7925, 0.905], ["H", 0.4909, 0.4416, 0.8905], ["H", 0.568, 0.2328, 0.8844], ["H", 0.6633, 0.9028, 0.9038]]}, "structure_after_r2scan": {"lattice_angstrom": [[12.271, 0.0, 0.0], [-6.135, 10.627, 0.0], [0.0, 0.0, 25.32]], "sites_fractional": [["Mo", 0.1511, 0.6774, 0.0688], ["Te", 0.8161, 0.3438, 0.9985], ["Te", 0.8169, 0.3429, 0.1398], ["Mo", 0.3187, 0.0127, 0.0688], ["Te", 0.9848, 0.6781, 0.9982], ["Te", 0.9858, 0.6769, 0.1411], ["Mo", 0.1497, 0.1772, 0.07], ["Te", 0.819, 0.8485, 0.0023], ["Te", 0.8187, 0.8445, 0.1414], ["Mo", 0.321, 0.5114, 0.0686], ["Te", 0.9837, 0.1756, 0.998], ["Te", 0.9858, 0.1795, 0.1423], ["Mo", 0.4856, 0.8429, 0.0687], ["Te", 0.1512, 0.5095, 0.9979], ["Te", 0.151, 0.5065, 0.1375], ["Mo", 0.4852, 0.3424, 0.0704], ["Te", 0.1503, 0.0107, 0.9983], ["Te", 0.1527, 0.0116, 0.1409], ["Mo", 0.6499, 0.6771, 0.0704], ["Te", 0.3188, 0.3424, 0.9988], ["Te", 0.3185, 0.3445, 0.1407], ["Mo", 0.8197, 0.015, 0.0717], ["Te", 0.4865, 0.6771, 0.9974], ["Te", 0.4835, 0.6776, 0.1409], ["Mo", 0.6483, 0.1767, 0.0699], ["Te", 0.3185, 0.8446, 0.9974], ["Te", 0.3203, 0.8465, 0.1384], ["Mo", 0.8187, 0.5121, 0.0699], ["Te", 0.4845, 0.1779, 0.998], ["Te", 0.483, 0.1759, 0.1418], ["Mo", 0.9864, 0.8438, 0.0704], ["Te", 0.6511, 0.5105, 0.9995], ["Te", 0.6515, 0.5111, 0.1414], ["Mo", 0.9827, 0.3405, 0.0687], ["Te", 0.653, 0.0123, 0.9993], ["Te", 0.649, 0.0103, 0.1413], ["Mg", 0.781, 0.406, 0.6242], ["Mg", 0.6451, 0.6806, 0.8647], ["O", 0.5361, 0.9378, 0.3722], ["O", 0.2248, 0.8062, 0.4273], ["O", 0.0116, 0.6778, 0.4859], ["O", 0.4342, 0.0763, 0.6713], ["O", 0.7716, 0.3759, 0.8071], ["O", 0.9305, 0.5357, 0.5811], ["O", 0.9643, 0.0689, 0.479], ["O", 0.4676, 0.1344, 0.3623], ["O", 0.6435, 0.3486, 0.2602], ["Hf", 0.7957, 0.2335, 0.7768], ["Hf", 0.7704, 0.761, 0.6214], ["O", 0.9648, 0.4, 0.75], ["Hf", 0.8523, 0.6087, 0.5327], ["Hf", 0.2718, 0.1441, 0.5402], ["O", 0.2298, 0.8981, 0.3226], ["Mg", 0.5387, 0.1524, 0.6045], ["O", 0.1893, 0.3353, 0.7098], ["O", 0.1847, 0.6677, 0.2455], ["Mg", 0.6489, 0.709, 0.508], ["O", 0.0225, 0.893, 0.4234], ["O", 0.7953, 0.4437, 0.4753], ["O", 0.143, 0.6544, 0.3505], ["O", 0.5246, 0.2422, 0.8568], ["Mg", 0.2397, 0.2665, 0.3408], ["Hf", 0.7595, 0.4938, 0.4036], ["O", 0.3725, 0.6944, 0.5778], ["O", 0.1498, 0.411, 0.6218], ["Hf", 0.8178, 0.1894, 0.5917], ["Mg", 0.5443, 0.4195, 0.6083], ["Hf", 0.5293, 0.2616, 0.718], ["Hf", 0.9057, 0.5297, 0.7665], ["O", 0.275, 0.6046, 0.4188], ["O", 0.0137, 0.4159, 0.4178], ["O", 0.208, 0.458, 0.3135], ["O", 0.3599, 0.432, 0.3765], ["Mg", 0.0747, 0.9354, 0.6164], ["O", 0.8258, 0.9733, 0.3704], ["Mg", 0.5537, 0.8141, 0.4178], ["Hf", 0.1844, 0.7915, 0.7973], ["Mg", 0.7847, 0.0263, 0.4762], ["Mg", 0.8691, 0.3273, 0.4679], ["Mg", 0.9058, 0.6858, 0.8524], ["O", 0.2831, 0.7382, 0.7585], ["O", 0.6113, 0.7449, 0.5806], ["O", 0.9573, 0.3069, 0.532], ["O", 0.8168, 0.7588, 0.5336], ["O", 0.3779, 0.7325, 0.3052], ["O", 0.4781, 0.9701, 0.5757], ["O", 0.7057, 0.8481, 0.4572], ["Hf", 0.2677, 0.0579, 0.6969], ["O", 0.356, 0.2506, 0.2886], ["O", 0.9297, 0.7338, 0.6068], ["Hf", 0.0249, 0.3275, 0.6905], ["Mg", 0.1699, 0.4175, 0.3922], ["O", 0.5346, 0.3662, 0.4437], ["O", 0.8605, 0.5184, 0.687], ["O", 0.8812, 0.1669, 0.7239], ["O", 0.8737, 0.9597, 0.7609], ["Mg", 0.5517, 0.0137, 0.7029], ["O", 0.1493, 0.6383, 0.629], ["O", 0.2268, 0.1105, 0.62], ["Hf", 0.518, 0.5167, 0.421], ["O", 0.7464, 0.0214, 0.551], ["Hf", 0.5998, 0.9048, 0.6028], ["O", 0.0214, 0.7156, 0.7331], ["Mg", 0.3883, 0.0798, 0.8312], ["O", 0.7238, 0.3285, 0.3731], ["O", 0.7946, 0.7009, 0.9021], ["O", 0.8433, 0.7517, 0.343], ["Mg", 0.7591, 0.3063, 0.2974], ["Hf", 0.0664, 0.481, 0.5783], ["Hf", 0.232, 0.2901, 0.6344], ["O", 0.581, 0.9125, 0.7563], ["O", 0.8304, 0.7622, 0.7012], ["O", 0.6357, 0.5913, 0.6516], ["O", 0.0854, 0.2303, 0.3823], ["Hf", 0.0903, 0.6, 0.4291], ["O", 0.6562, 0.733, 0.7906], ["O", 0.7835, 0.1582, 0.4347], ["Hf", 0.5272, 0.3935, 0.2869], ["O", 0.5053, 0.5486, 0.2732], ["Mg", 0.9349, 0.9447, 0.5337], ["O", 0.2506, 0.8276, 0.5383], ["O", 0.1822, 0.8669, 0.6466], ["O", 0.6049, 0.3209, 0.647], ["Mg", 0.6325, 0.4176, 0.8239], ["O", 0.4578, 0.8303, 0.476], ["Mg", 0.3775, 0.4155, 0.7278], ["Hf", 0.6265, 0.1358, 0.3901], ["O", 0.187, 0.247, 0.5572], ["O", 0.2655, 0.2144, 0.4684], ["Mg", 0.1062, 0.099, 0.4245], ["O", 0.0623, 0.0109, 0.6953], ["O", 0.9724, 0.1766, 0.6348], ["O", 0.7107, 0.2581, 0.565], ["O", 0.6684, 0.8276, 0.2769], ["O", 0.5481, 0.6748, 0.3725], ["O", 0.0226, 0.6299, 0.8271], ["O", 0.6763, 0.0789, 0.6415], ["O", 0.9158, 0.3558, 0.6351], ["O", 0.5526, 0.4995, 0.8638], ["Hf", 0.9856, 0.8683, 0.7535], ["O", 0.7804, 0.5926, 0.7906], ["O", 0.6809, 0.4865, 0.5561], ["Mg", 0.3188, 0.0824, 0.3181], ["Mg", 0.6727, 0.6849, 0.3124], ["O", 0.356, 0.2613, 0.6901], ["O", 0.2958, 0.9088, 0.8495], ["O", 0.4566, 0.2302, 0.5546], ["Hf", 0.3482, 0.6577, 0.4991], ["Hf", 0.6611, 0.6226, 0.7342], ["Hf", 0.8385, 0.8361, 0.4079], ["Hf", 0.3977, 0.1804, 0.4293], ["Mg", 0.6883, 0.9639, 0.322], ["Hf", 0.3913, 0.5812, 0.3212], ["O", 0.9271, 0.4258, 0.2723], ["O", 0.9202, 0.9446, 0.6101], ["Hf", 0.3084, 0.8148, 0.6118], ["Mg", 0.6226, 0.3204, 0.5124], ["O", 0.7676, 0.1026, 0.8268], ["O", 0.1536, 0.5593, 0.5087], ["O", 0.3931, 0.4343, 0.6154], ["O", 0.6635, 0.8493, 0.8757], ["O", 0.1796, 0.9338, 0.755], ["Mg", 0.4677, 0.6122, 0.6313], ["Mg", 0.0325, 0.7792, 0.357], ["Mg", 0.0606, 0.2336, 0.512], ["Hf", 0.7164, 0.9276, 0.7998], ["Mg", 0.4363, 0.7463, 0.7336], ["O", 0.9371, 0.6059, 0.3893], ["O", 0.2483, 0.126, 0.377], ["O", 0.3132, 0.0341, 0.4811], ["Mg", 0.9001, 0.1628, 0.3752], ["O", 0.7198, 0.8871, 0.6589], ["O", 0.3848, 0.1406, 0.7627], ["Hf", 0.1477, 0.8593, 0.4866], ["O", 0.4569, 0.8397, 0.6618], ["Mg", 0.0973, 0.5252, 0.2969], ["Hf", 0.8971, 0.0211, 0.6824], ["Hf", 0.0126, 0.6711, 0.6551], ["O", 0.6383, 0.1834, 0.7381], ["O", 0.5506, 0.1474, 0.4605], ["O", 0.7502, 0.1465, 0.3259], ["Hf", 0.3106, 0.8147, 0.3567], ["O", 0.5547, 0.4267, 0.7514], ["Mg", 0.4363, 0.973, 0.501], ["O", 0.1038, 0.9617, 0.5368], ["O", 0.47, 0.6023, 0.7147], ["O", 0.7148, 0.629, 0.4407], ["O", 0.6192, 0.4937, 0.3517], ["O", 0.4715, 0.5941, 0.482], ["O", 0.997, 0.8517, 0.8275], ["H", 0.9139, 0.4621, 0.2409], ["H", 0.6109, 0.8014, 0.2476], ["H", 0.2724, 0.7062, 0.2598], ["H", 0.1891, 0.6645, 0.2076], ["H", 0.8471, 0.7909, 0.9067], ["H", 0.4874, 0.441, 0.8868], ["H", 0.5786, 0.2341, 0.8821], ["H", 0.6644, 0.9028, 0.9036]]}, "definitions": "The barrier for holes is the channel's valence edge less the insulator's, and that for electrons is the insulator's conduction edge less the channel's. By our own rule, the glass's valence edge passes over one filled level for every 20 anions, which in oxides usually puts it 0.2 to 0.7 eV under the highest, and with nitrogen can put it further. Its conduction edge passes over up to as many empty levels that are spread over fewer than ten atoms.", "run_times": ["r²SCAN and HSE06 on the channel in our DFT code, 2 runs (3 to 12 atoms): 17 to 235 s each on 16 vCPUs (AMD EPYC, Intel Xeon).", "melt, quench and vibrations of the glass with PET-MAD, 6 runs (110 atoms): 1,648 to 2,528 s each on 4 vCPUs (AMD EPYC).", "r²SCAN relaxation of the glass in our DFT code, 6 runs (110 atoms): 123 to 495 s each on 16 vCPUs (AMD EPYC, Intel Xeon).", "levels of the glass in our DFT code, once with HSE06 and twice with dielectric-dependent PBE0, 6 runs (110 atoms): 381 to 506 s each on 16 vCPUs (AMD EPYC).", "melt and quench of the film with PET-MAD, 16 runs (162 atoms): 2,779 to 4,248 s each on 4 vCPUs (AMD EPYC).", "relaxation of the sheet on the film with PET-MAD and D3, 16 runs (198 atoms): 366 to 785 s each on 4 vCPUs (AMD EPYC, Intel Xeon).", "r²SCAN+rVV10 relaxation of the stack in our DFT code, 15 runs (198 atoms): 132 to 308 s each on 16 vCPUs (AMD EPYC, Intel Xeon).", "r²SCAN+rVV10 relaxation of the stack in our DFT code, with no result as it stopped with an error, 2 runs: 454 to 759 s each on 16 vCPUs (AMD EPYC, Intel Xeon)."]}